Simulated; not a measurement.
{"formula": "BaLaCo2O6", "space_group": "P4/mmm", "property": "magnetic moments under pressure", "method": {"name": "r²SCAN+U (U = 2.3 eV on Co), from cells of slightly less and more volume with the shape and atoms relaxed, at 0 K", "program": "dft", "known_error": "In our tests of r²SCAN on three strongly magnetic metals, the net moment's fall with pressure was within 12% of the measured one in two of them, but three times too small in YFe₂, and in 29 crystals whose d ln m/d ln V was 1 or more, another meta-GGA found no magnetic order in half, and typically differed by a factor of two in the rest."}, "notes": ["The remaining notes are on the crystal's structure and ground state.", "r²SCAN+U can choose the wrong magnetic order, or give one to a crystal that really has none."], "caution": "The crystal's structure or ground state is in some doubt; see the notes after the results.", "structure": {"cell": {"a": 3.953, "c": 7.661}, "sites": [["Ba", "1a", 0, 0, 0], ["La", "1b", 0, 0, 0.5], ["Co", "2h", 0.5, 0.5, 0.2509], ["O", "1c", 0.5, 0.5, 0], ["O", "1d", 0.5, 0.5, 0.5], ["O", "4i", 0, 0.5, 0.269]], "relaxed_in": "r²SCAN+U (U = 2.3 eV on Co)", "starting_structure": "a calculated one from the Materials Project"}, "values": {"log_moment_slope_with_log_volume": 0.18, "hydrostatic_bulk_modulus_GPa": 169}, "ground_state": {"method": "r²SCAN+U", "program": "dft", "energy_above_hull_meV_per_atom": 69, "magnetic_order": "antiferromagnetic"}, "notes_on_the_results": {"notes": ["With 2% less and more volume (steps of 0.02 in ln V), and the shape and atoms relaxed, in the same magnetic order, the pressure changes by +3.53 and −3.22 GPa, which is a bulk modulus of 169 GPa. Each 1% of volume changes a by 0.38% and c by 0.25%.", "The integral of the spin density's size, which is 0.62 μB per atom, changes by −0.36% when squeezed and by +0.35% when stretched, so d ln m/d ln V is 0.18.", "The remaining notes are on the crystal's structure and ground state.", "Learned potentials relaxed some other structures of this formula and put them higher, and DFT didn't calculate them, so one may still be lower.", "The crystal comes out as a metal with its U, which suits insulators: a U favours moments, and an order of charges or orbitals that would open a gap can be missed."]}, "run_times": {"this_property": ["r²SCAN+U relaxation in a fixed cell, 5 runs (10 atoms, 810 k-points, spin-polarised): from 19 s (1 step) to 43 s (4 steps) on 16 vCPUs (AMD EPYC), summing to 2.4 min."]}}